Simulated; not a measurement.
{"formula": "C10H17NO3", "space_group": "P2_1", "property": "refractive index and optical absorption", "method": {"name": "r²SCAN+rVV10 by independent particles, moved to HSE06's gap, without excitons, local fields, phonons or spin–orbit coupling", "program": "dft", "known_error": "In our tests on three crystals of molecules or rare-gas atoms the refractive index was 6 to 9% too high, partly because their relaxed cells are denser than the measured ones."}, "notes": ["The onsets rest on HSE06's gap, which is too narrow in such crystals, and leave out excitons, which lower a real edge and so take back much of that error, or reverse it. In our two tests, that gap lay 0.3 and 0.4 eV above the measured edge of absorption.", "The remaining notes are on the crystal's structure and ground state.", "In a crystal of molecules, the gap in r²SCAN+rVV10 was typically 35 to 45% narrower than by G₀W₀ in our tests."], "values": {"refractive_index_at_long_wavelengths": 1.59, "electronic_permittivity": 2.54, "refractive_index_at_589_nm": 1.61, "refractive_index_at_589_nm_by_polarisation": {"at 39° from c": 1.56, "at 49° from a": 1.62, "along b": 1.64}, "birefringence_at_long_wavelengths": 0.082, "birefringence_at_589_nm": 0.087, "abbe_number": 66, "onset_of_direct_absorption_at_1_per_μm_eV": 6.64, "onset_above_band_gap_eV": 0.28, "onset_of_direct_absorption_at_10_per_μm_eV": 6.84, "direct_absorption_at_589_nm_per_μm": 0, "efficiency_of_an_ideal_solar_cell_0.5_μm_thick_by_direct_absorption_percent": 0.0}, "structure": {"cell": {"a": 5.653, "b": 7.84, "c": 11.24, "beta": 100.7}, "sites": [["C", "2a", 0.0257, 0, 0.3869], ["C", "2a", 0.1049, 0.3208, 0.0233], ["C", "2a", 0.1804, 0.4899, 0.2153], ["C", "2a", 0.1987, 0.5421, 0.5613], ["C", "2a", 0.2657, 0.3646, 0.5224], ["C", "2a", 0.2699, 0.2919, 0.6485], ["C", "2a", 0.2947, 0.3846, 0.1276], ["C", "2a", 0.4365, 0.7286, 0.7135], ["C", "2a", 0.4547, 0.4071, 0.7274], ["C", "2a", 0.4904, 0.4819, 0.0799], ["H", "2a", 0.0291, 0.7444, 0.9421], ["H", "2a", 0.0137, 0.4282, 0.9724], ["H", "2a", 0.0602, 0.0927, 0.3194], ["H", "2a", 0.0382, 0.4185, 0.2469], ["H", "2a", 0.0996, 0.6043, 0.1695], ["H", "2a", 0.1247, 0.3105, 0.4538], ["H", "2a", 0.1857, 0.9862, 0.4579], ["H", "2a", 0.1807, 0.6445, 0.495], ["H", "2a", 0.1871, 0.2425, 0.9618], ["H", "2a", 0.3131, 0.5302, 0.293], ["H", "2a", 0.2965, 0.1554, 0.6624], ["H", "2a", 0.3594, 0.8683, 0.2727], ["H", "2a", 0.3754, 0.0327, 0.8467], ["H", "2a", 0.4087, 0.5872, 0.023], ["H", "2a", 0.4244, 0.4128, 0.8204], ["H", "2a", 0.439, 0.3615, 0.4933], ["H", "2a", 0.4195, 0.8993, 0.9759], ["O", "2a", 0.0343, 0.3365, 0.6718], ["O", "2a", 0.333, 0.8573, 0.6685], ["O", "2a", 0.3925, 0.2239, 0.1855], ["N", "2a", 0.3954, 0.5717, 0.6646]], "relaxed_in": "r²SCAN+rVV10", "starting_structure": "a measured one from the Crystallography Open Database"}, "ground_state": {"method": "r²SCAN+rVV10", "program": "dft", "energy_above_hull_meV_per_atom": 148, "magnetic_order": "none"}, "notes_on_the_results": {"notes": ["Every transition is moved up by 1.12 eV, which makes the least direct gap 6.36 eV, as in HSE06. That is also its band gap.", "The transition across r²SCAN+rVV10's least direct gap, at Γ, is weak: its Kane energy 2|p|²/m is 0.02 eV, as a mean over polarisations. The first transition at that point whose mean Kane energy is 1 eV or more lies 0.59 eV higher.", "Some polarisation reaches 1 per μm at 6.57 eV, and at 7.01 eV all of them do, a spread of 0.44 eV. The first polarisation lies along b and the last at 30° from a, 90° apart.", "Up to 13 eV, the mean ε₂, smoothed by 0.1 eV, has peaks of 1.1 at 7.0 eV and 0.85 at 8.6 eV.", "The remaining notes are on the crystal's structure and ground state.", "Its volume ends 6% smaller than in the measured structure from which it began. The calculation leaves out thermal and zero-point expansion."]}, "run_times": {"this_property": ["HSE06 single point with band energies (62 atoms, 18 k-points, bands at 7 k-points): 57 s on 16 vCPUs (Intel Xeon).", "r²SCAN+rVV10 single point with independent-particle optics (62 atoms, 36 k-points, 212 bands, k·p interpolation between the k-points): 35 s on 16 vCPUs (AMD EPYC).", "r²SCAN+rVV10 single point with independent-particle optics (62 atoms, 36 k-points, 1 k-point for the optics, 93 empty bands): 20 s on 16 vCPUs (AMD EPYC).", "Together these used 30 vCPU-minutes."]}}